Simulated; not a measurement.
{"formula": "Ti2MoMn", "space_group": "P4/mmm", "property": "magnetocrystalline anisotropy and orbital moments", "method": {"name": "r²SCAN with spin–orbit coupling, in the projected form, by second variation, summed by tetrahedra", "program": "dft", "known_error": "On 20 ferromagnetic metals in our tests, given their measured structures and orders, it had the measured easy direction for 16 and the anisotropy constant within a factor of two for 10, but another order can reverse its sign. r²SCAN has no unique form for spins that can tilt. On 60 random magnets with small cells, in the DFT code but with smearing, older PAW data and coarser k-meshes, the spin–orbit part in its multicollinear form, which we trust less, differed from the projected form's by a median of 21%, and had the other sign for 6. In the projected form, second variation came within 10% of self-consistent runs for 56 of the 58 of those that had both."}, "notes": ["The anisotropy is for 0 K, and includes the dipolar energy. We haven't tested the orbital moments against measurements.", "The remaining notes are on the crystal's structure and ground state.", "r²SCAN can give a metal moments that are too large, or that the real one lacks, and can choose the wrong order."], "structure": {"cell": {"a": 3.185, "c": 6.178}, "sites": [["Ti", "2g", 0, 0, 0.2414], ["Mo", "1c", 0.5, 0.5, 0], ["Mn", "1d", 0.5, 0.5, 0.5]], "relaxed_in": "r²SCAN", "starting_structure": "a calculated one from the Alexandria database"}, "values": {"anisotropy_constant_MJ_per_m3": 0.48, "anisotropy_energy_meV_per_magnetic_atom": 0.19, "easy_axis": "c", "direction_is_clear_of_the_k_point_error": true, "orbital_moments_μB": {"spins along c": {"Ti": -0.014, "Mn": 0.01}, "spins along a": {"Ti": -0.013, "Mn": 0.006}}}, "ground_state": {"method": "r²SCAN", "program": "dft", "energy_above_hull_meV_per_atom": 28, "magnetic_order": "antiferromagnetic"}, "notes_on_the_results": {"notes": ["In the calculated order, spins are parallel out to 4.50 Å, and opposed in all of the Mn–Mn pairs at 6.18 Å and in none at 6.37 Å. The real crystal's pattern can be another.", "Spin–orbit coupling is added to the collinear state by second variation. In r²SCAN the spin moments within atomic spheres are Ti ±0.47, Mn ±3.47 μB. The magnetic atoms are taken to be those of Mn.", "The easy axis is c. Spins at right angles to it, along a, cost 0.187 meV per magnetic atom more, so K = 0.48 MJ/m³, to within about 0.04 from the k-points and how they are summed.", "In meV per magnetic atom, the energy along a less that along c is made of +0.244 from spin–orbit coupling in second variation with smearing, +0.031 from removing the smearing and −0.088 from the dipolar fields between the atoms (without a sample's shape). Half the change in each element's spin–orbit energy is Ti −0.074, Mo +0.264, Mn +0.049. That splits what two elements cause together equally between them, and would add up to the first part if second order were exact.", "Orbital moments are means over a site's atoms, projected on orthogonalised (Löwdin) atomic orbitals, in second variation, and positive where parallel to the atom's spin.", "The dipolar part is summed over the spin density of the run without spin–orbit coupling. It leaves out each atom's field on itself, taking an atom to be all the points that lie nearest to it. With touching spheres as the atoms, it would be −0.084 meV per magnetic atom, in place of −0.088.", "In its projected form, r²SCAN sees the spin density only along the direction that is being tested, so a tilt of the spins away from that direction has no exchange field.", "The finest k-mesh has 7,776 points. The directions' energies are summed on it by tetrahedra, which have no smearing but converge more slowly with the k-mesh. The density, the spin and orbital moments and the elements' shares have a Gaussian smearing of 0.1 eV. The PAW data and the cutoff, of 528 eV, are the defaults of the DFT code.", "The remaining notes are on the crystal's structure and ground state.", "Another structure of this formula, one built by analogy with a form of Ti₂MoNi, in space group Fm-3m, lies 23 meV per atom below the crystal."]}, "run_times": {"this_property": ["r²SCAN single point (8 atoms, 288 k-points, spin-polarised): 26 s on 4 vCPUs (Intel Xeon).", "NumPy and SciPy, dipolar sum over the spin density: 5 s on 4 vCPUs (Intel Xeon).", "r²SCAN single point with force-theorem magnetic anisotropy, continued from the converged state, 2 runs (8 atoms, 288 k-points, spin-polarised): 3.5 min (2,304-point k-mesh for the non-self-consistent bands) and 7.8 min (7,776-point k-mesh for the non-self-consistent bands) on 4 vCPUs (Intel Xeon).", "Together these used 47 vCPU-minutes."]}}